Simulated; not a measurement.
{"film": "Rh", "face": "Rh(111)", "precursor": "Rh(CH2CHCHCH2)Cp", "co_reactants": ["HCOOH"], "abbreviations": {"CpH": "cyclopentadiene, C5H6", "Cp": "cyclopentadienyl, C5H5"}, "about": "A calculated cycle of thermal atomic layer deposition (ALD), in growth on one face of the film itself, so it says nothing of nucleation on another material. Its values are calculated, and use a measurement only where they say so. The precursor and the process may never have been tried, and volatility wasn't calculated. * marks an adsorbed species, (g) a gas and (s) a solid. Formulas show which atoms are joined, and no multiple bonds.", "caveat": "In rev-vdW-DF2's tests of this slab with Cl, CO and an adatom, a finer k-mesh than the energies' moved an energy of adsorption by up to 0.01 eV (0.6%), a wider cell (where the site was the same) by 0.04 eV (2.1%), and more held layers by 0.06 eV (3.0%), where the percentages are of those energies' mean size. The clean slab has no moment in rev-vdW-DF2, but r²SCAN+rVV10 has a magnetic state that is 3 meV an atom lower, which isn't used.", "series": ["Thermal ALD on Rh(111) with HCOOH, in which the metal's precursor changes", "Thermal ALD on Rh(111) from Rh(CH2CHCHCH2)Cp, in which the co-reactant changes", "Thermal ALD from Rh(CH2CHCHCH2)Cp and HCOOH, in which the film or its face changes"], "conditions": "Rh(CH2CHCHCH2)Cp at 10 Pa for 2 s, then HCOOH at 100 Pa for 10 s, each followed by 5 s in vacuum.", "method": {"slab": "The slab was cut from the crystal at rev-vdW-DF2's lattice (a = 3.811 Å), and is 6.6 Å thick, with its lowest 50% of atoms held.", "dft": "Plane-wave PAW DFT in our DFT code. Each adsorbed fragment and each step was calculated alone on a slab about 11 to 14 Å wide. Learned potentials proposed poses and paths, and rev-vdW-DF2 gave the structures and the adsorbates' harmonic vibrations. r²SCAN+rVV10, optB88-vdW and RPBE are single points on those. optB88-vdW is close kin to rev-vdW-DF2, so their agreement shows little. RPBE has no dispersion, and can leave a molecule unbound on those structures, which acts as a false barrier to its landing, so its kinetics means little for bulky precursors.", "network": "The steps were listed by rule: the loss of each ligand, the scissions of small fragments, chosen transfers of H and of ligands, and the ways to volatile products. A step outside that list may be faster. A metal complex or silane that any of our cycles doses is taken only in the pose in which it lands, even where a step makes it on the face. Some have a form that is lower by 0.2 to about 2 eV, so such a step can be far too slow. A larger ligand breaks down only by the one or two routes that a rough search with the learned potential PET-MAD found easiest, and takes H in one order. That choice matters: for one Ru precursor, adding other cycles' carbon fragments cut the growth 7 to 600 times, and the precursor's own deposition thousands of times.", "rates": "Harmonic transition-state theory, on the adsorbates' own modes less a saddle's lowest, with those under 50 cm⁻¹ raised to that, and ideal gases with their full entropy. There's no tunnelling, and equivalent paths count once. Diffusion and a molecule's landing in its adsorbed state are assumed to have no barrier. An atom joins or leaves a solid, with no barrier, as a bare adatom. On a flat face a lone one usually lies well above the solid, so the last ligand may leave more easily at a real step or island. A metal atom can also do so with one of the face's O, as at a kink, and in a further run with one halogen. Either can give etching, which may or may not be real. Where DFT's layers of a compound film's own elements, or of Al or Zn, gather into islands, atoms also pass straight between those and the solids, which can speed etching as well as growth, though a step's values are a lone adatom's. Other atoms first have to leave theirs.", "simulation": "Our own mean-field rate equations, with 15 sites a nm² and nothing fitted to measurements, ran from the clean face for up to 100 cycles. Residues can go on building up for thousands, so even a growth that isn't marked as still changing may later fall, or stop. By-products never return, one with a metal, Si or B but no C or H leaves no faster than its vapour pressure in that functional allows (where it isn't also a reactant, and the calculated solids and 100 Pa of O2 can make it up; RPBE's is often many powers of ten above the others', and can give false etching), and the face keeps its structure. In a cycle, residues stay on top and block the face, and a solid that their chemical potentials favour is only noted. The precursor was also run by itself, on the steps that all its cycles on this face share, and once more with its metal's carbides, nitrides, oxides and phosphides free to grow and one atomic layer of the film within reach. Any carbon of its own can also become graphite, with no barrier, in a third such run, and in no other. In those three its own O, and its N except on a nitride, are crowded as its other fragments are. No other solid has a surface of its own, so the model can miss the growth of an oxide that ends a real window. The cycles ended sooner only where they repeated exactly, or were very slow to integrate. Any others are marked as still changing if their deposit varied by over 5% plus 0.005 atoms a nm² in the last 30, unless they swing. A swing's mean can depend on the time steps. Bare foreign adatoms that are under 1e-20 a site name no solid, unless the face also holds islands of them, or bare carbon chains.", "crowding": "A fragment's binding weakens as in DFT's layers of it, or of one with the same two or more atoms other than H, and steeply beyond the densest, which a small cell can make too sharp for a large ligand. Any other, and NH3, is raised by the layer's spreading pressure times its van der Waals footprint, and if it's volatile by at most its binding. Any attraction in DFT's layers is left out, unless single atoms gather into islands. A gas with a calculated vapour pressure counts as volatile above 1e-4 Pa, a sharp switch that can itself start or stop the growth. Only this cycle's own layers lend their curves, so another cycle on this face may crowd the same fragment differently. A molecule that may lie on top of the layer takes almost no room, so one that evaporates slowly can pile up past a layer. A metal complex's saddle is raised as its reactants are, and any other by the mean of its two sides. There are no hydrogen bonds between unlike species, so NH3 and H2O are hindered too much. In 5678 of our rev-vdW-DF2 calculations of a fragment or a saddle in a layer of another, made after this rule was chosen, the mean rise was 0.52 eV, and 0.80 eV by this rule, whose mean error was 0.50 eV (77% of the rises' mean size). 40% of those layers were of O, CO, Cl or F, and 75% on pure metals. A full layer can jam, since a step's products need their whole size in it, which can give a false lack of growth. Growth can be very sensitive to those sizes: making one residue 7% smaller cut one cycle's a hundredfold, and giving fragments that differ only in H their own sizes, in place of one, moved some onsets by over 200 K, in several functionals alike. The model also assumes that H crowds only H, that bare metal atoms crowd only each other, that a co-reactant's own O, N, halogen, Si, B, Al or Zn species crowd only each other (but for O beside a halide or oxide precursor), and that all the rest crowd each other. In DFT's layers those groups do crowd each other. The assumption stands in for a real layer's defects and for reactions on top of it, so the groups' amounts can add up to more than a real face holds. One further run has a single group. Where a layer was calculated in two cells, and its lone fragment binds more strongly in the wider one than in the narrower, that gain counts as part of the crowding here, also for the fragments that take its curve, and so isn't in the printed steps."}, "checks_against_measurements": ["This model missed our pass mark against published processes (70% of each outcome right, and temperatures within 50 K, better than guessing their median and 75% in order). So did an earlier version, whose cases guided its changes. It ran at its own doses, on flat faces, and is fitted to no case, but wasn't built blind to any. Growth counted, self-limited or not, at any temperature that the paper tried, unless one foreign solid stayed favoured. The figures are rev-vdW-DF2's. Its new cases are too few for a pass. Of 6 processes that grew the metal, it grew it in 3, but all of those are just old cases with one more dose. In 6 that grew an oxide or a nitride, it grew no metal, but nothing else either. For 7 precursors, its temperatures of decomposition were a mean 219 K from the published ones (42% of the absolute temperature; +162 K with its sign), or 120 K (23%; +40 K) if their carbon can become graphite, against 85 K for guessing their median. Many of the published ones are only upper bounds, and one is disputed. On the old cases, which are no test of the changes, it grew the metal in 19 of the 24 that did (RPBE in 4, and rev-vdW-DF2 in 2 if every adsorbate crowds every other), and wrongly in 3 of the 11 that didn't. It was off by 78 K (16%; +58 K) in 18 lowest reported temperatures of growth, against 47 K for guessing, and by 267 K (50%; +255 K) in 8 of decomposition, or 126 K (24%; +37 K) with graphite, against 86 K. Temperatures outside 50 to 650 °C count as those ends, and without graphite 9 of the 15 precursors didn't decompose below 650 °C. Most of the processes that grew the metal burn the ligands of Ru, Rh or Ir, and none confirms the model's growth from a chloride, or of a silicide or an aluminide.", "Against the tabulated enthalpies of 26 whole reactions of 12 precursors (halides, carbonyls and RuO₄), for each molecule of precursor, the mean absolute error was 1.57 eV (47% of the mean size) in rev-vdW-DF2, 1.59 (47%) in r²SCAN+rVV10, 1.94 (57%) in optB88-vdW and 1.76 (52%) in RPBE. Every one was too far uphill in every method, so the methods' spread doesn't show this error. VASP repeated three of them in all but RPBE, and was a further 0.05 to 0.36 eV uphill (2% to 13% of the error). In rev-vdW-DF2, 93 differences between them of over 0.3 eV (5.1 on average) were 15% off, and 95% had the right sign. So rev-vdW-DF2 missed our pass mark (0.5 eV and 15%). For 3 that burn two precursors' ligands, the mean absolute error was 5.53 eV (8.9% of the mean size) in rev-vdW-DF2, 4.46 (7.1%) in r²SCAN+rVV10, 5.67 (9.1%) in optB88-vdW and 4.88 (7.8%) in RPBE. So rev-vdW-DF2 missed our pass mark (the same).", "Against 15 barriers of small molecules on Ru, Rh, Ir and NiAl, derived from measurements (three are those of functionals that match molecular beams, one of them RPBE), the mean absolute error was 0.41 eV (46% of the mean size) in rev-vdW-DF2, 0.50 (55%) in r²SCAN+rVV10, 0.35 (39%) in optB88-vdW and 0.16 (18%) in RPBE. On average rev-vdW-DF2 put the 7 from the gas 0.56 eV (77%) too low, the 5 splittings on the surface 0.29 eV (31%) too low and the 3 recombinations 0.28 eV (22%) too high. In rev-vdW-DF2, 29 differences between them of over 0.2 eV (0.87 on average) were 58% off, and 86% had the right sign. So rev-vdW-DF2 missed our pass mark (0.2 eV and 25%, with differences under 50% off and 85% right in sign). RPBE met it. Trends between faces are barely tested. No measured case had a halogen, a precursor or a large ligand, or was on Mo or a silicide.", "Against 9 binding energies of H, O and small molecules on Ru, Rh and Ir, derived from measurements, the mean absolute error was 0.33 eV (29% of the mean size) in rev-vdW-DF2, 0.49 (43%) in r²SCAN+rVV10, 0.33 (29%) in optB88-vdW and 0.29 (25%) in RPBE. In rev-vdW-DF2, all of them were too strong. RPBE's error is mostly that of NH₃ and two alkanes, which it binds too weakly or not at all. In rev-vdW-DF2, 7 differences between them of over 0.2 eV (0.61 on average) were 25% off, and 100% had the right sign. So rev-vdW-DF2 missed our pass mark (0.2 eV and 25%, with differences under 50% off and 85% right in sign). Trends between faces are barely tested. No measured case had a halogen, a precursor or a large ligand, or was on Mo or a compound."], "this_network": {"fragments": 77, "steps": {"with a saddle": 116, "with an estimated top": 1}, "layers": 14}, "how_steps_are_given": "Each functional's list is the reaction energy and the barrier (electronic, in eV), and log10 of the rate constant per second at 200, 300 and 400 °C. All are for the bare face, and count from reactants that lie apart, so crowding changes them. A rate is the constant times each reactant's coverage, and a landing's is for one site at its dose's pressure. The bonds and the prefactor are rev-vdW-DF2's, and the prefactor goes with the electronic barrier at 300 °C. The lists of fastest steps rank only scissions, chosen transfers and desorption, and not additions or most other reverse steps, which may be faster.", "cycle": {"simulation": "rev-vdW-DF2's at 425 °C", "outcome": "self-limited growth, with solid C favoured", "its last cycle's balance for each Rh atom, to two figures, without traces but with side reactions, which an endless supply of gas can make huge": "Rh(CH2CHCHCH2)Cp(g) + 1600 HCOOH(g) → Rh(s) + 0.077 CH2CHCHCH2(g) + 1500 CO2(g) + 0.65 C2H2(g) + 32 CO(g) + 1600 H2(g) + 17 H2O(g)", "route": "One closed route along that cycle's net flows, for one unit of Rh. Others run beside it, so its net reaction needn't be the balance.", "net": {"reaction": "Rh(CH2CHCHCH2)Cp(g) + 18 HCOOH(g) → Rh(s) + 27 CO(g) + 29/2 H2(g) + 9 H2O(g)", "electronic energy, and free energy at 200, 300 and 400 °C with each gas at 1 bar, in eV": {"rev-vdW-DF2": [27.98, 2.24, -2.21, -6.66], "r²SCAN+rVV10": [30.22, 4.48, 0.04, -4.42], "optB88-vdW": [25.85, 0.11, -4.33, -8.79], "RPBE": [23.17, -2.57, -7.01, -11.47]}, "agreement": "The functionals disagree on the sign at 300 °C, where they differ by up to 7.05 eV, or 208% of its mean size.", "by_other_methods": {"about": "Enthalpy at 298 K, partly from measurement. The gases and the solid's free atoms are in each method, in Gaussians, with rev-vdW-DF2's vibrations. The atoms condense by their elements' measured enthalpies of sublimation (CRC Handbook, 2000), and a compound forms from its elements in rev-vdW-DF2. It has no spin–orbit coupling, whose lowering of a heavy atom would put deposition further downhill. No rate or simulation uses it. Against the tabulated enthalpies of 12 reductions of gaseous halides and oxides by H₂, the mean absolute error was 0.46 eV (20% of the mean size) in ωB97M-V, 0.55 (23%) in ωB97M(2) and 0.35 (15%) in CCSD(T). So ωB97M-V missed our pass mark (0.5 eV and 15%). On the 26 reactions by which the slabs' methods were checked, the mean absolute error was 0.72 eV (21% of the mean size) in ωB97M-V, 0.85 (25%) in ωB97M(2) and 0.32 (9.4%) in CCSD(T). On the 3 that burn ligands, the mean absolute error was 1.68 eV (2.7% of the mean size) in ωB97M-V, 1.68 (2.7%) in ωB97M(2) and 0.32 (2.1%) in CCSD(T) (on the 1 that gave a value). No scored case had Rh or Ir.", "enthalpy_at_25_°C_eV": {"CCSD(T)": 13.7, "ωB97M-V": 15.55, "ωB97M(2)": 15.25}}}, "doses": [{"dose": "Rh(CH2CHCHCH2)Cp", "sum": "Rh(CH2CHCHCH2)Cp(g) → Rh(s) + CCHCHCHC* + CCHCHC* + 3 H2(g)", "steps": [{"step": "Rh(CH2CHCHCH2)Cp(g) → Rh(CH2CHCHCH2)(Cp)*", "rev-vdW-DF2": [-2.83, 0.0, 3.7, 3.7, 3.7], "r²SCAN+rVV10": [-3.29, 0.0, 3.7, 3.7, 3.7], "optB88-vdW": [-2.8, 0.0, 3.7, 3.7, 3.7], "RPBE": [-0.57, 0.0, 3.7, 3.7, 3.5]}, {"step": "Rh(CH2CHCHCH2)(Cp)* → Rh(CH2CHCHCH)(Cp)* + H*", "note": "Its top is the highest of several saddles.", "rev-vdW-DF2": [-0.66, 0.63, 7.7, 8.6, 9.2], "r²SCAN+rVV10": [-0.72, 0.57, 8.3, 9.0, 9.6], "optB88-vdW": [-0.61, 0.76, 6.3, 7.4, 8.1], "RPBE": [-0.7, 0.95, 4.3, 5.7, 6.7], "bonds_at_the_saddle": "C–H 1.59 Å", "log10_prefactor": 14.1}, {"step": "Rh(CH2CHCHCH)(Cp)* → Rh(Cp)* + CH2CHCHCH*", "rev-vdW-DF2": [0.02, 0.17, 11.4, 11.6, 11.8], "r²SCAN+rVV10": [-0.01, 0.16, 11.4, 11.7, 11.9], "optB88-vdW": [0.01, 0.2, 11.1, 11.4, 11.6], "RPBE": [-0.16, 0.16, 11.5, 11.7, 11.9], "bonds_at_the_saddle": "Rh–C 2.63 Å", "log10_prefactor": 13.1}, {"step": "Rh(Cp)* → Rh* + (Cp)*", "note": "Its top is the highest of several saddles.", "rev-vdW-DF2": [0.07, 0.71, 4.7, 5.9, 6.7], "r²SCAN+rVV10": [0.01, 0.66, 5.2, 6.3, 7.1], "optB88-vdW": [0.13, 0.76, 4.1, 5.4, 6.3], "RPBE": [0.69, 1.3, -1.6, 0.7, 2.3], "bonds_at_the_saddle": "Rh–C 2.08 Å", "log10_prefactor": 12.1}, {"step": "(Cp)* → cyclo[CCHCHCHCH]* + H*", "rev-vdW-DF2": [0.69, 1.13, 2.8, 4.7, 6.0], "r²SCAN+rVV10": [0.66, 1.16, 2.6, 4.5, 5.9], "optB88-vdW": [0.74, 1.19, 2.3, 4.2, 5.6], "RPBE": [0.74, 1.19, 2.3, 4.2, 5.6], "bonds_at_the_saddle": "C–H 1.71 Å", "log10_prefactor": 14.7}, {"step": "cyclo[CCHCHCHCH]* → CHCHCHCHC*", "rev-vdW-DF2": [-0.57, 0.85, 4.3, 5.8, 6.9], "r²SCAN+rVV10": [-0.67, 0.87, 4.1, 5.6, 6.7], "optB88-vdW": [-0.51, 0.9, 3.8, 5.4, 6.5], "RPBE": [-0.5, 0.89, 3.9, 5.4, 6.6], "bonds_at_the_saddle": "C–C 1.98 Å", "log10_prefactor": 13.3}, {"step": "CHCHCHCHC* → CCHCHCHC* + H*", "rev-vdW-DF2": [-0.23, 0.39, 10.6, 11.1, 11.6], "r²SCAN+rVV10": [-0.3, 0.35, 11.0, 11.5, 11.9], "optB88-vdW": [-0.21, 0.42, 10.2, 10.8, 11.3], "RPBE": [-0.27, 0.37, 10.8, 11.3, 11.7], "bonds_at_the_saddle": "C–H 1.50 Å", "log10_prefactor": 14.5}, {"step": "CH2CHCHCH* → CH2CHCHC* + H*", "rev-vdW-DF2": [-0.17, 0.39, 10.1, 10.7, 11.1], "r²SCAN+rVV10": [-0.27, 0.33, 10.7, 11.2, 11.5], "optB88-vdW": [-0.09, 0.47, 9.2, 9.9, 10.4], "RPBE": [-0.13, 0.43, 9.6, 10.2, 10.7], "bonds_at_the_saddle": "C–H 1.56 Å", "log10_prefactor": 14.1}, {"step": "CH2CHCHC* → CHCHCHC* + H*", "rev-vdW-DF2": [-0.03, 0.61, 7.8, 8.7, 9.3], "r²SCAN+rVV10": [-0.11, 0.59, 8.1, 8.9, 9.5], "optB88-vdW": [0.13, 0.73, 6.5, 7.6, 8.4], "RPBE": [0.15, 0.76, 6.3, 7.4, 8.2], "bonds_at_the_saddle": "C–H 1.62 Å", "log10_prefactor": 14.1}, {"step": "CHCHCHC* → CCHCHC* + H*", "rev-vdW-DF2": [-0.25, 0.33, 10.8, 11.2, 11.5], "r²SCAN+rVV10": [-0.31, 0.3, 11.0, 11.4, 11.7], "optB88-vdW": [-0.21, 0.38, 10.2, 10.7, 11.1], "RPBE": [-0.23, 0.36, 10.4, 10.9, 11.3], "bonds_at_the_saddle": "C–H 1.57 Å", "log10_prefactor": 14.1}, {"step": "2 H* → H2*, with no saddle by assumption", "times": "3", "note": "Many starts of H2* fell apart as they relaxed on the learned potential PET-MAD, so the simulation lets it split and rejoin with no saddle, beside any path that has one. DFT didn't test that.", "reaction_energy_eV": {"rev-vdW-DF2": 0.57, "r²SCAN+rVV10": 0.62, "optB88-vdW": 0.53, "RPBE": 0.53}}, {"step": "H2* → H2(g)", "times": "3", "rev-vdW-DF2": [0.47, 0.47, 9.4, 10.2, 10.7], "r²SCAN+rVV10": [0.65, 0.65, 7.4, 8.6, 9.3], "optB88-vdW": [0.39, 0.39, 10.3, 10.9, 11.3], "RPBE": [0.22, 0.22, 12.0, 12.3, 12.6], "log10_prefactor": 14.3}, {"step": "Rh* → Rh(s)", "reaction_energy_eV": {"rev-vdW-DF2": -1.55, "r²SCAN+rVV10": -1.62, "optB88-vdW": -1.47, "RPBE": -1.36}}]}, {"dose": "HCOOH", "sum": "CCHCHCHC* + CCHCHC* + 18 HCOOH(g) → 27 CO(g) + 23/2 H2(g) + 9 H2O(g)", "steps": [{"step": "CCHCHCHC* → CHCHCHC* + C*", "rev-vdW-DF2": [0.58, 1.68, -4.7, -1.6, 0.5], "r²SCAN+rVV10": [0.44, 1.68, -4.7, -1.7, 0.5], "optB88-vdW": [0.71, 1.69, -4.8, -1.8, 0.4], "RPBE": [0.76, 1.72, -5.2, -2.0, 0.2], "bonds_at_the_saddle": "C–C 2.31 Å", "log10_prefactor": 13.1}, {"step": "CHCHCHC* → CCHCHC* + H*", "values": "as above"}, {"step": "CCHCHC* → CHCHC* + C*", "times": "2", "rev-vdW-DF2": [0.54, 1.53, -2.7, 0.0, 2.0], "r²SCAN+rVV10": [0.39, 1.54, -2.8, 0.0, 1.9], "optB88-vdW": [0.56, 1.56, -3.1, -0.3, 1.7], "RPBE": [0.59, 1.58, -3.3, -0.4, 1.6], "bonds_at_the_saddle": "C–C 2.08 Å", "log10_prefactor": 13.5}, {"step": "HCOOH(g) → HCOOH*", "times": "18", "rev-vdW-DF2": [-0.74, 0.0, 5.1, 5.0, 5.0], "r²SCAN+rVV10": [-0.93, 0.0, 5.1, 5.0, 5.0], "optB88-vdW": [-0.77, 0.0, 5.1, 5.0, 5.0], "RPBE": [-0.09, 0.0, 2.2, 2.2, 2.2]}, {"step": "CHCHC* → CHC* + CH*", "times": "2", "rev-vdW-DF2": [-0.07, 1.14, 2.0, 4.1, 5.5], "r²SCAN+rVV10": [-0.16, 1.19, 1.5, 3.6, 5.1], "optB88-vdW": [0.0, 1.17, 1.7, 3.8, 5.2], "RPBE": [-0.01, 1.18, 1.6, 3.7, 5.2], "bonds_at_the_saddle": "C–C 2.00 Å", "log10_prefactor": 14.1}, {"step": "HCOOH* → COOH* + H*", "times": "18", "rev-vdW-DF2": [-0.59, 0.46, 8.2, 9.0, 9.6], "r²SCAN+rVV10": [-0.75, 0.41, 8.8, 9.5, 10.0], "optB88-vdW": [-0.5, 0.49, 7.8, 8.7, 9.3], "RPBE": [-0.41, 0.62, 6.5, 7.6, 8.3], "bonds_at_the_saddle": "C–H 1.15 Å", "log10_prefactor": 13.0}, {"step": "COOH* → CO* + OH*", "times": "18", "rev-vdW-DF2": [-0.53, 0.52, 8.4, 9.3, 10.0], "r²SCAN+rVV10": [-0.62, 0.57, 7.9, 8.9, 9.6], "optB88-vdW": [-0.51, 0.46, 9.0, 9.8, 10.4], "RPBE": [-0.34, 0.48, 8.8, 9.6, 10.2], "bonds_at_the_saddle": "C–O 1.73 Å", "log10_prefactor": 13.9}, {"step": "2 OH* → H2O* + O*", "times": "9", "rev-vdW-DF2": [-0.26, 0.11, 12.1, 12.2, 12.2], "r²SCAN+rVV10": [-0.11, 0.26, 10.5, 10.9, 11.1], "optB88-vdW": [-0.26, 0.11, 12.1, 12.2, 12.2], "RPBE": [-0.53, 0.0, 13.0, 13.1, 13.1], "bonds_at_the_saddle": "O–H 1.32 Å, H–O 1.14 Å", "log10_prefactor": 13.2}, {"step": "H2O* → H2O(g)", "times": "9", "rev-vdW-DF2": [0.5, 0.5, 10.1, 10.8, 11.3], "r²SCAN+rVV10": [0.64, 0.64, 8.6, 9.6, 10.2], "optB88-vdW": [0.51, 0.51, 10.0, 10.7, 11.2], "RPBE": [0.08, 0.08, 13.0, 13.1, 13.1], "log10_prefactor": 15.2}, {"step": "CHC* → C2* + H*", "times": "4", "rev-vdW-DF2": [0.56, 1.32, 0.6, 2.9, 4.5], "r²SCAN+rVV10": [0.49, 1.31, 0.7, 2.9, 4.5], "optB88-vdW": [0.6, 1.36, 0.2, 2.6, 4.2], "RPBE": [0.59, 1.35, 0.3, 2.6, 4.2], "bonds_at_the_saddle": "C–H 1.63 Å", "log10_prefactor": 14.5}, {"step": "C2* + O* → CCO*", "times": "4", "rev-vdW-DF2": [-0.94, 1.74, -5.4, -2.2, 0.1], "r²SCAN+rVV10": [-0.73, 1.91, -7.2, -3.7, -1.2], "optB88-vdW": [-1.03, 1.75, -5.5, -2.2, 0.0], "RPBE": [-1.34, 1.74, -5.4, -2.2, 0.1], "bonds_at_the_saddle": "C–O 1.86 Å", "log10_prefactor": 13.1}, {"step": "CCO* → CO* + C*", "times": "4", "rev-vdW-DF2": [-0.75, 0.52, 7.6, 8.5, 9.1], "r²SCAN+rVV10": [-0.97, 0.41, 8.7, 9.4, 9.9], "optB88-vdW": [-0.66, 0.58, 6.9, 7.9, 8.6], "RPBE": [-0.54, 0.6, 6.7, 7.7, 8.5], "bonds_at_the_saddle": "C–C 1.84 Å", "log10_prefactor": 13.0}, {"step": "CH* + C* → CHC*", "times": "2", "rev-vdW-DF2": [0.45, 1.33, -1.1, 1.3, 3.1], "r²SCAN+rVV10": [0.57, 1.42, -2.1, 0.5, 2.4], "optB88-vdW": [0.45, 1.31, -1.0, 1.5, 3.2], "RPBE": [0.42, 1.3, -0.8, 1.6, 3.3], "bonds_at_the_saddle": "C–C 2.29 Å", "log10_prefactor": 13.0}, {"step": "C* + O* → CO*", "times": "5", "rev-vdW-DF2": [-0.96, 1.84, -6.1, -2.7, -0.3], "r²SCAN+rVV10": [-0.79, 2.03, -8.2, -4.4, -1.8], "optB88-vdW": [-1.0, 1.84, -6.1, -2.7, -0.3], "RPBE": [-1.24, 1.8, -5.7, -2.4, 0.0], "bonds_at_the_saddle": "C–O 1.86 Å", "log10_prefactor": 13.5}, {"step": "CO* → CO(g)", "times": "27", "rev-vdW-DF2": [2.1, 2.1, -5.7, -1.9, 0.7], "r²SCAN+rVV10": [2.3, 2.3, -7.8, -3.7, -0.8], "optB88-vdW": [2.0, 2.0, -4.6, -1.0, 1.5], "RPBE": [1.58, 1.58, -0.2, 2.7, 4.6], "log10_prefactor": 16.6}, {"step": "2 H* → H2*", "times": "23/2", "rev-vdW-DF2": [0.57, 0.59, 7.6, 8.9, 9.8], "r²SCAN+rVV10": [0.62, 0.63, 7.1, 8.5, 9.4], "optB88-vdW": [0.53, 0.57, 8.1, 9.3, 10.1], "RPBE": [0.53, 0.55, 8.1, 9.3, 10.1], "bonds_at_the_saddle": "H–H 1.17 Å", "log10_prefactor": 14.1}, {"step": "H2* → H2(g)", "times": "23/2", "values": "as above"}]}]}, "competing_reactions": {"fastest_steps_of_each_reactant_and_ligand": {"Rh(CH2CHCHCH2)(Cp)*": [{"step": "Rh(CH2CHCHCH2)(Cp)* → Rh(CH2CHCHCH2)* + (Cp)*", "rev-vdW-DF2": [-0.59, 0.0, 12.3, 12.3, 12.3], "r²SCAN+rVV10": [-0.69, 0.0, 12.3, 12.3, 12.3], "optB88-vdW": [-0.6, 0.0, 12.5, 12.5, 12.4], "RPBE": [-0.5, 0.0, 12.6, 12.6, 12.5], "bonds_at_the_saddle": "Rh–C 2.68 Å", "log10_prefactor": 12.3}, {"step": "Rh(CH2CHCHCH2)(Cp)* → Rh(cyclo[CCHCHCHCH])(CH2CHCHCH2)* + H*", "rev-vdW-DF2": [-0.86, 0.54, 8.0, 8.8, 9.4], "r²SCAN+rVV10": [-1.03, 0.54, 7.9, 8.8, 9.3], "optB88-vdW": [-0.76, 0.58, 7.6, 8.4, 9.1], "RPBE": [-0.59, 0.69, 6.4, 7.4, 8.2], "bonds_at_the_saddle": "C–H 1.60 Å", "log10_prefactor": 13.5}, {"step": "Rh(CH2CHCHCH2)(Cp)* → Rh(CH2CHCHCH)(Cp)* + H*", "values": "as above"}, {"step": "Rh(CH2CHCHCH2)(Cp)* → Rh(CH2CHCHCH2)Cp(g)", "rev-vdW-DF2": [2.83, 2.83, -12.5, -7.3, -3.7], "r²SCAN+rVV10": [3.29, 3.29, -17.4, -11.3, -7.1], "optB88-vdW": [2.8, 2.8, -12.2, -7.0, -3.4], "RPBE": [0.57, 0.57, 11.6, 12.6, 13.1], "log10_prefactor": 17.6}], "HCOOH*": [{"step": "HCOOH* → HCOO* + H*", "rev-vdW-DF2": [-0.62, 0.4, 10.5, 11.0, 11.3], "r²SCAN+rVV10": [-0.79, 0.4, 10.6, 11.0, 11.3], "optB88-vdW": [-0.61, 0.41, 10.4, 10.9, 11.2], "RPBE": [-0.42, 0.46, 9.9, 10.4, 10.9], "bonds_at_the_saddle": "O–H 1.58 Å", "log10_prefactor": 14.5}, {"step": "HCOOH* → HCOOH(g)", "rev-vdW-DF2": [0.74, 0.74, 9.0, 10.2, 11.1], "r²SCAN+rVV10": [0.93, 0.93, 6.9, 8.5, 9.6], "optB88-vdW": [0.77, 0.77, 8.6, 9.9, 10.8], "RPBE": [0.09, 0.09, 13.0, 13.1, 13.1], "log10_prefactor": 16.7}, {"step": "HCOOH* → COOH* + H*", "values": "as above"}], "CH2CHCHCH2*": [{"step": "CH2CHCHCH2* → CH2CHCCH2* + H*", "rev-vdW-DF2": [-0.04, 0.43, 9.8, 10.3, 10.7], "r²SCAN+rVV10": [-0.06, 0.43, 9.8, 10.3, 10.7], "optB88-vdW": [0.06, 0.53, 8.7, 9.5, 10.0], "RPBE": [0.1, 0.58, 8.2, 9.0, 9.6], "bonds_at_the_saddle": "C–H 1.61 Å", "log10_prefactor": 14.1}, {"step": "CH2CHCHCH2* → CH2CHCHCH* + H*", "rev-vdW-DF2": [-0.11, 0.5, 8.8, 9.5, 10.0], "r²SCAN+rVV10": [-0.14, 0.5, 8.7, 9.4, 9.9], "optB88-vdW": [-0.01, 0.6, 7.7, 8.6, 9.2], "RPBE": [0.05, 0.65, 7.2, 8.1, 8.8], "bonds_at_the_saddle": "C–H 1.59 Å", "log10_prefactor": 13.8}, {"step": "CH2CHCHCH2* → CH2CHCHCH2(g)", "rev-vdW-DF2": [2.32, 2.32, -6.1, -2.0, 1.0], "r²SCAN+rVV10": [2.73, 2.73, -10.5, -5.5, -2.1], "optB88-vdW": [2.23, 2.23, -5.2, -1.1, 1.7], "RPBE": [0.99, 0.99, 8.0, 9.7, 10.9], "log10_prefactor": 18.4}], "(Cp)*": [{"step": "(Cp)* → cyclo[CCHCHCHCH]* + H*", "values": "as above"}, {"step": "(Cp)* → CHCHCHCHCH*", "rev-vdW-DF2": [0.36, 1.14, 1.6, 3.6, 5.0], "r²SCAN+rVV10": [0.31, 1.17, 1.3, 3.3, 4.8], "optB88-vdW": [0.44, 1.2, 0.9, 3.0, 4.5], "RPBE": [0.47, 1.23, 0.6, 2.8, 4.3], "bonds_at_the_saddle": "C–C 1.99 Å", "log10_prefactor": 13.6}]}, "the_precursor_alone": {"about": "One dose and purge of the precursor on the clean face at 400 °C, in rev-vdW-DF2's simulation.", "gases_given_off_less_taken_up_per_nm2": {"H2(g)": 5.2, "Rh(CH2CHCHCH2)Cp(g)": -1.8, "CpH(g)": 0.04, "CH2CHCHCH2(g)": 0.021}, "left_on_each_nm2": {"CCHCHCHC*": 1.8, "CCHCHC*": 1.7}, "one_of_its_routes": "Rh(CH2CHCHCH2)Cp(g) → Rh(s) + CCHCHCHC* + CCHCHC* + 3 H2(g)", "steps": [{"step": "Rh(CH2CHCHCH2)Cp(g) → Rh(CH2CHCHCH2)(Cp)*", "values": "as above"}, {"step": "Rh(CH2CHCHCH2)(Cp)* → Rh(CH2CHCHCH2)* + (Cp)*", "values": "as above"}, {"step": "(Cp)* → CHCHCHCHCH*", "values": "as above"}, {"step": "Rh(CH2CHCHCH2)* → Rh(CH2CHCHCH)* + H*", "rev-vdW-DF2": [-0.21, 0.44, 9.5, 10.0, 10.4], "r²SCAN+rVV10": [-0.3, 0.39, 10.0, 10.5, 10.8], "optB88-vdW": [-0.1, 0.59, 7.9, 8.7, 9.3], "RPBE": [0.11, 0.63, 7.4, 8.3, 8.9], "bonds_at_the_saddle": "C–H 1.60 Å", "log10_prefactor": 13.9}, {"step": "Rh(CH2CHCHCH)* → Rh* + CH2CHCHCH*", "rev-vdW-DF2": [0.23, 0.53, 7.6, 8.6, 9.2], "r²SCAN+rVV10": [0.28, 0.53, 7.5, 8.5, 9.2], "optB88-vdW": [0.24, 0.55, 7.3, 8.3, 9.0], "RPBE": [0.22, 0.6, 6.8, 7.9, 8.6], "bonds_at_the_saddle": "Rh–C 2.73 Å", "log10_prefactor": 13.2}, {"step": "CHCHCHCHCH* → CHCHCHCHC* + H*", "rev-vdW-DF2": [-0.25, 0.33, 10.6, 11.1, 11.4], "r²SCAN+rVV10": [-0.31, 0.31, 10.8, 11.2, 11.5], "optB88-vdW": [-0.2, 0.38, 10.0, 10.6, 11.0], "RPBE": [-0.22, 0.37, 10.2, 10.7, 11.1], "bonds_at_the_saddle": "C–H 1.57 Å", "log10_prefactor": 13.9}, {"step": "CHCHCHCHC* → CCHCHCHC* + H*", "values": "as above"}, {"step": "CH2CHCHCH* → CH2CHCHC* + H*", "values": "as above"}, {"step": "CH2CHCHC* → CHCHCHC* + H*", "values": "as above"}, {"step": "CHCHCHC* → CCHCHC* + H*", "values": "as above"}, {"step": "2 H* → H2*, with no saddle by assumption", "times": "3", "values": "as above"}, {"step": "H2* → H2(g)", "times": "3", "values": "as above"}, {"step": "Rh* → Rh(s)", "values": "as above"}]}, "by_thermodynamics": {"about": "Each reactant's most favourable overall reaction by itself or with the film, whatever its rate, among the calculated solids and this network's gases, by rev-vdW-DF2's free energy at 300 °C.", "Rh(CH2CHCHCH2)Cp": {"reaction": "Rh(CH2CHCHCH2)Cp(g) → Rh(s) + 25/4 C(s) + 11/4 CH4(g)", "electronic energy, and free energy at 200, 300 and 400 °C with each gas at 1 bar, in eV": {"rev-vdW-DF2": [-4.74, -5.7, -5.88, -6.05], "r²SCAN+rVV10": [-4.87, -5.83, -6.01, -6.18], "optB88-vdW": [-4.88, -5.84, -6.02, -6.19], "RPBE": [-3.77, -4.73, -4.91, -5.08]}, "agreement": "The functionals agree on the sign at 300 °C, where they differ by up to 1.11 eV, or 19% of its mean size."}, "HCOOH": {"reaction": "HCOOH(g) → 3/4 CO2(g) + 1/4 CH4(g) + 1/2 H2O(g)", "electronic energy, and free energy at 200, 300 and 400 °C with each gas at 1 bar, in eV": {"rev-vdW-DF2": [-0.48, -0.78, -0.84, -0.9], "r²SCAN+rVV10": [-0.51, -0.81, -0.87, -0.93], "optB88-vdW": [-0.5, -0.8, -0.86, -0.92], "RPBE": [-0.62, -0.92, -0.98, -1.04]}, "agreement": "The functionals agree on the sign at 300 °C, where they differ by up to 0.14 eV, or 16% of its mean size."}}, "decomposition_in_the_gas": {"method": "Single points in Gaussian bases in our DFT code, on PBE0-D3(BJ) structures, for the single steps that a search with the learned potential OrbMol-v2 found likeliest. Saddles have transition-state theory's rates, and bonds that break without one a ceiling, from rejoining at every collision. The rates are for 10 Pa of the vapour in 100 Pa of N2, and are forward ones alone, so less is lost where the products rejoin. Surfaces, chains and routes of several steps aren't counted, and can be far faster. Against 5 measured rates of silanes' and aluminium alkyls' eliminations at high pressure, the rates were off by a mean factor of 18.1 in ωB97M-V, 19.8 in PBE0-D3(BJ) and 86.0 in r²SCAN-D4. As free-energy barriers, in ωB97M-V, 8 differences between them of over 0.2 eV (0.68 on average) were 29% off, and 100% had the right sign. So ωB97M-V missed our pass mark (tenfold, with differences under 50% off and 85% right in sign). No transition metal's rate was checked, nor the slowing at low pressure. These rates aren't in the simulation.", "Rh(CH2CHCHCH2)Cp": {"fastest_at_400_°C": "Rh(CH2CHCHCH2)Cp → RhCp + CH2CHCHCH2", "doubts": ["Some of these results are doubtful; see the notes after them."], "log10 of a ceiling on the calculated channels' forward rate per second at 200, 300 and 400 °C": {"ωB97M-V": [-13.3, -7.4, -3.3], "PBE0-D3(BJ)": [-15.5, -9.2, -4.9], "r²SCAN-D4": [-17.8, -11.2, -6.5], "ωB97M(2)": [-20.0, -13.0, -8.1], "CCSD(T)": [-18.4, -11.7, -6.9]}, "notes_on_the_results": {"doubts": ["The fastest channel, Rh(CH2CHCHCH2)Cp → RhCp + CH2CHCHCH2, needs a change of spin, so its real rate may be lower by many powers of ten.", "ωB97M-V's energy of Rh(CH2CHCHCH2)Cp → RhCp + CH2CHCHCH2 is 47 kJ/mol below CCSD(T)'s 361 (both electronic), so the main value is unsure."]}}, "HCOOH": {"fastest_at_400_°C": "HCOOH → H2O + CO", "log10 of the calculated channels' forward rate per second at 200, 300 and 400 °C": {"ωB97M-V": [-18.4, -13.1, -9.4], "PBE0-D3(BJ)": [-18.0, -12.8, -9.1], "r²SCAN-D4": [-16.7, -11.7, -8.2], "ωB97M(2)": [-18.3, -13.0, -9.3], "CCSD(T)": [-18.4, -13.1, -9.3]}}}}, "simulated_growth": {"about": "Simulated every 25 °C. Growth is the metal's atoms a nm² in the last cycle, and counts from 0.15. It's unlimited, as in chemical vapour deposition, if it's over 30 or if a dose of the precursor by itself still deposits over a quarter as much after 200 to 1,900 s of it, on the shared steps, which lack any traps or routes that this cycle's add. That deposit may then still be changing, by tenfold or more. What one reactant deposits otherwise is named at about that share, and etching is a net loss of the metal. Such rates assume an endless supply of gas. Self-limited growth needn't be saturated, since the cycle may clear the residues that stop a reactant by itself. A window is where growth is self-limited, the metal's share of the deposit is within 9 at.% of the film's, the precursor doesn't go on depositing with its residues, and no foreign solid is named. One is named only if it's favoured at the end of every dose (in unlimited growth, of the precursor's), among the elements and the incomplete set of compounds, nearly all binary, that were calculated. The face also has to hold over one atom a nm² of each of its foreign elements, even if only in whole ligands, so a solid may be favoured within a window too. Of several, the one that gains most for each of its atoms is named, though another may be more stable. Where the cycles swing, and no solid passes that test in all of them, one that passes it in over half of them is named. Wherever growth passed those tests as self-limited, up to five cycles were also run with the precursor's dose 100 times as long, and likewise with that of any co-reactant with Al or Zn. The precursor's part of a deposit is its metal, and that co-reactant's is all the rest. Unless that part was then under 4.5 atoms a nm², or under 7.5 times the usual growth, whole runs followed with the dose 10 and 100 times as long, and one that swings gives its mean. A rise from one length to the next is steep if each usual dose's length adds over 0.15 atoms a nm², and over a quarter of the usual growth. Growth doesn't count as self-limited where that part passes 45 atoms a nm² (80 for the precursor on a metal, with a co-reactant of Si or B, or with one of Al or Zn where the precursor alone deposits under 0.15) with or after a steep rise, even if it then levels off. Where the hundredfold dose gave under 45, but over 13.5 and over 22.5 times the usual growth, a dose 1,000 times as long was run too, which counts only if its own rise is steep. All those runs start from the clean face, which a longer dose can poison sooner, so a rise can be missed. The amounts are given up to 400 °C, and not for the further runs. All four functionals put every checked deposition from a halide, a carbonyl or RuO4 too far uphill, by about half of its enthalpy's mean size, so a lack of growth, or etching, may be false even where they agree.", "doubt": "As the precursor lands, a ligand already lets go of much of its hold on the metal, so its binding includes that, and its first barriers aren't those of the whole molecule. Whether a search finds such a form is partly chance, and can make similar precursors' binding differ by over 2 eV. The precursor's carbon has no sink in the model's main runs, so any that stays shuts the face, and limits the growth by assumption. A lack of deposition by the precursor alone, or a window's upper end, is therefore no sign that it's stable. In the other limit, if its carbon can also become graphite with no barrier, which may be too easy, the precursor alone first goes on depositing at 450 °C in rev-vdW-DF2. Only bare C atoms and chains become graphite, so any other fragments can jam the face, and delay that by over 100 K.", "rev-vdW-DF2": {"outcomes": {"50 to 400 °C": "no growth of Rh, with solid C favoured", "425 to 450 °C": "self-limited growth, with solid C favoured", "475 to 600 °C": "self-limited growth", "625 °C": "growth; the deposit rises steeply with a longer dose of Rh(CH2CHCHCH2)Cp, to several layers", "650 °C": "unlimited growth, with solid C favoured"}, "°C": [100, 150, 200, 250, 300, 350, 400], "Rh in a cycle": [0, 0, 0, 0, 0, 0, 0.055], "Rh from the precursor alone, with no sink for its carbon": [0, 0, 0, 0, 0, 0, 0.0073], "Rh from the precursor alone, if its residues can form solids, and its carbon graphite, with no barrier": [0, 0, 0, 0, 0.0086, 0, 0], "still_changing_in_the_last_cycle": "350 °C", "C left in broken ligands by its first dose": [12, 13, 14, 15, 15, 16, 16], "at_400_°C_where_the_cycles_give_no_growth": {"left_on_each_nm2": {"CCHCHCHC*": 3.9, "O*": 1.2}, "most_limiting_step": "CCHCHCHC* → CHCHCHC* + C*, in the dose and purge of HCOOH. Its barrier on the bare face is 1.68 eV. Made ten times faster both ways, it raises the growth a few cycles later from 0.055 to 0.13, the most of 43 tried that pile up no residue. Over the last 20 of 200 more cycles the mean growth is 0.13 with that haste, and 0.055 without."}}, "r²SCAN+rVV10": {"outcomes": {"50 to 425 °C": "no growth of Rh, with solid C favoured", "450 to 500 °C": "self-limited growth, with solid C favoured", "525 to 625 °C": "self-limited growth", "650 °C": "unlimited growth, with solid C favoured"}, "°C": [100, 150, 200, 250, 300, 350, 400], "Rh in a cycle": [0, 0, 0, 0, 0, 0, 0], "Rh from the precursor alone, with no sink for its carbon": [0, 0, 0, 0, 0, 0, 0], "Rh from the precursor alone, if its residues can form solids, and its carbon graphite, with no barrier": [0, 0, 0, 0, 0.011, 0, 0], "where_the_layer_swings_from_cycle_to_cycle_so_that_the_last_ones'_mean_is_given": "500 °C", "C left in broken ligands by its first dose": [15, 15, 15, 16, 17, 17, 18], "at_400_°C_where_the_cycles_give_no_growth": {"left_on_each_nm2": {"CCHCHCHC*": 4.0, "O*": 1.1}, "most_limiting_step": "CCHCHCHC* → CHCHCHC* + C*, in the dose and purge of HCOOH. Its barrier on the bare face is 1.68 eV. Made ten times faster both ways, it raises the growth a few cycles later from 0.00069 to 0.013, the most of 40 tried that pile up no residue. Over the last 20 of 200 more cycles the mean growth is 0.017 with that haste, and 0.00069 without."}}, "optB88-vdW": {"outcomes": {"50 to 375 °C": "no growth of Rh, with solid C favoured", "400 to 425 °C": "self-limited growth, with solid C favoured", "450 to 575 °C": "self-limited growth", "600 to 650 °C": "unlimited growth, with solid C favoured"}, "°C": [100, 150, 200, 250, 300, 350, 400], "Rh in a cycle": [0.063, 0, 0, 0, 0.0072, 0, 0.18], "Rh from the precursor alone, with no sink for its carbon": [0.015, 0, 0, 0, 0, 0, 0.0091], "Rh from the precursor alone, if its residues can form solids, and its carbon graphite, with no barrier": [0.015, 0, 0, 0, 0.0079, 0, 0], "still_changing_in_the_last_cycle": "50 and 300 to 325 °C", "earlier_cycles_that_did_grow_where_the_last_doesn't,_if_ten_or_more": {"125 °C": 10}, "C left in broken ligands by its first dose": [7.2, 12, 13, 14, 14, 14, 14], "at_375_°C_where_the_cycles_give_no_growth": {"left_on_each_nm2": {"CCHCHCHC*": 4.0, "O*": 1.5}, "most_limiting_step": "CCHCHCHC* → CHCHCHC* + C*, in the dose and purge of HCOOH. Its barrier on the bare face is 1.69 eV. Made ten times faster both ways, it raises the growth a few cycles later from 0.0026 to 0.03, the most of 43 tried that pile up no residue. Over the last 20 of 200 more cycles the mean growth is 0.074 with that haste, and 0.0026 without."}}, "RPBE": {"outcomes": {"50 to 650 °C": "no growth of Rh, with solid C favoured"}, "°C": [100, 150, 200, 250, 300, 350, 400], "Rh in a cycle": [0, 0, 0, 0, 0, 0, 0.0063], "Rh from the precursor alone, with no sink for its carbon": [0, 0, 0, 0, 0, 0, 0], "Rh from the precursor alone, if its residues can form solids, and its carbon graphite, with no barrier": [0, 0, 0, 0.0086, 0, 0.059, 1.7], "C left in broken ligands by its first dose": [4.3, 8.5, 9.8, 11, 10, 8.9, 7.5], "at_400_°C_where_the_cycles_give_no_growth": {"left_on_each_nm2": {"C*": 3.8, "C2*": 0.16}, "most_limiting_step": "C2H2* → C2H2(g), in the dose and purge of HCOOH. Its barrier on the bare face is 2.10 eV. Made ten times faster both ways, it raises the growth a few cycles later from 0.0063 to 0.028, the most of 29 tried that pile up no residue. Over the last 20 of 200 more cycles the mean growth is 0.028 with that haste, and 0.0063 without."}}, "rev-vdW-DF2, if every adsorbate crowds every other": {"50 to 450 °C": "no growth of Rh, with solid C favoured", "475 to 600 °C": "self-limited growth", "625 to 650 °C": "unlimited growth, with solid C favoured"}}, "one_simulated_cycle": {"about": "Cycle 90 of rev-vdW-DF2's simulation at 425 °C, on each nm². Only the largest amounts are given.", "doses": [{"dose": "Rh(CH2CHCHCH2)Cp", "gases_given_off_less_taken_up": {"H2(g)": 0.74, "CO(g)": 0.66, "Rh(CH2CHCHCH2)Cp(g)": -0.2, "CH2CHCHCH2(g)": 0.015}, "left_after_its_purge": {"CCHCHCHC*": 3.3, "O*": 0.25, "CCHCHC*": 0.11}}, {"dose": "HCOOH", "gases_given_off_less_taken_up": {"HCOOH(g)": -310, "H2(g)": 310, "CO2(g)": 300, "CO(g)": 5.7, "H2O(g)": 3.4, "C2H2(g)": 0.12}, "left_after_its_purge": {"CCHCHCHC*": 3.1, "O*": 0.91}}]}, "simulated_window_up_to_400_°C": {"rev-vdW-DF2": "none", "r²SCAN+rVV10": "none", "optB88-vdW": "none", "RPBE": "none", "agreement": "No functional has one.", "rev-vdW-DF2, if every adsorbate crowds every other": "none", "self-limited growth, without the window's other conditions": {"rev-vdW-DF2": "none", "r²SCAN+rVV10": "none", "optB88-vdW": "400 °C", "RPBE": "none"}}}